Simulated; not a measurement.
{"formula": "Pd3Bi2Sb2", "space_group": "C2/m", "property": "Bader charges", "method": {"name": "r²SCAN, with Bader's analysis of the density", "program": "our DFT code", "known_error": "In our tests on over 100 crystals, our DFT code's and VASP's mean charges of an element differed by 0.01 e in the median, and by about 0.3 e at most, in perchlorates, where our DFT code's match a calculation with all the electrons."}, "notes": ["Sites are numbered by element in the order of the structure's list, and are given only where an element's atoms differ by 0.05 e or more.", "A Bader charge is not an oxidation state: in a salt it's usually smaller, and in an alloy it also counts how the atoms share the space.", "Our own script averages the atoms' charges, and gives any maximum of the density on a bond between two like atoms of a non-metal or metalloid to those atoms.", "Electrons between the atoms, as in an electride, count as an atom's unless the density has a maximum there.", "The values leave out spin–orbit coupling."], "values": {"mean_charges_e": {"Pd": -0.47, "Bi": 0.47, "Sb": 0.25}, "charges_of_unlike_sites_e": {"Pd1": -0.51, "Pd2": -0.46}, "mean_basin_volumes_Å3": {"Pd": 19.8, "Bi": 25.8, "Sb": 26.1}}, "structure": {"cell": {"a": 12.984, "b": 4.161, "c": 6.05, "beta": 92.12}, "sites": [["Pd", "2a", 0, 0, 0], ["Pd", "4i", 0.2688, 0, 0.345], ["Bi", "4i", 0.3528, 0, 0.9122], ["Sb", "4i", 0.1008, 0, 0.625]], "relaxed_in": "r²SCAN", "starting_structure": "a calculated one from the Alexandria database"}, "ground_state": {"method": "r²SCAN", "program": "our DFT code", "energy_above_hull_meV_per_atom": 89, "magnetic_order": "none"}, "run_times": {"this_property": ["Our DFT code, r²SCAN single point with Bader charges (7 atoms, 540 k-points): 14 s on 16 vCPUs (Intel Xeon)."]}}